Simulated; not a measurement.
{"formula": "Ac2TcO6", "space_group": "P2_1/c", "property": "relaxed structure and formation energy", "method": {"name": "r²SCAN", "program": "dft", "known_error": "On oxides and halides in our tests, it missed measured formation enthalpies by 0.07 eV per atom and volumes by 1% on average."}, "notes": ["A learned potential took the relaxation's first steps, and DFT finished it. No distortion of lower symmetry was looked for, except any that an order of spins or orbitals brings, so the crystal may be unstable against one.", "The values with spin–orbit coupling rest on a further run, with no atom moved and the spins started along c. All the others leave it out.", "The hull is built from a list of measured and predicted phases of these elements, in the same method. Most of those were relaxed by a learned potential and then loosely by DFT, which in a few left the potential's cell as it was.", "In our tests the cohesive energies of 22 transition metals missed by 0.4 eV per atom on average, and a compound carries its elements' errors in proportion.", "The density takes Tc's mass number as 98.", "A label such as O1 counts that element's sites, in the structure's order.", "The formation energy is relative to fcc Ac, hcp Tc and O₂ molecules.", "Our list of phases has no other structure of this formula, so none was compared.", "Technetium and actinium have no stable isotopes, so this crystal is radioactive.", "r²SCAN can choose the wrong magnetic order, or give one to a crystal that really has none."], "caution": "Some of these results are doubtful; see the notes after them.", "values": {"formation_energy_eV_per_atom": -2.789, "energy_above_hull_meV_per_atom": 39, "cohesive_energy_eV_per_atom": 6.16, "band_gap_eV": 0.09, "gap_is_direct": false, "least_direct_gap_eV": 0.15, "density_g_per_cm3": 7.53, "volume_Å3_per_atom": 15.88, "magnetic_order": "ferromagnetic", "kind_of_order_is_decided_in_this_method": false, "net_moment_μB_per_formula_unit": 1.0, "formation_energy_with_spin_orbit_eV_per_atom": -2.786, "band_gap_with_spin_orbit_eV": 0.08, "dimensions_of_bonding": 3, "is_polar": false, "nearest_neighbours_Å": {"Tc–O": 1.88, "Ac–O": 2.49}, "neighbours": {"Ac": "8 O at 2.49 to 2.86 Å [1 more O at 3.43 Å]", "Tc": "6 O (2 at 1.88, 2 at 1.93 and 2 at 1.95 Å) [TcO₆ octahedron]", "O1": "1 Tc at 1.93 Å and 2 Ac at 2.49 and 2.50 Å", "O2": "1 Tc at 1.88 Å and 3 Ac (1 at 2.67, 1 at 2.75 and 1 at 2.86 Å)", "O3": "1 Tc at 1.95 Å and 3 Ac (1 at 2.49, 1 at 2.60 and 1 at 2.69 Å)"}, "shortest_distances_of_other_pairs_Å": {"Ac–Tc": 3.31}, "lowest_mixture_of_other_formulas": [{"formula": "Ac3Tc2O10", "space_group": "C2/m", "share_of_atoms": 0.556, "formation_energy_eV_per_atom": -2.751, "structure_is_by_analogy": true}, {"formula": "Ac3TcO8", "space_group": "Cmcm", "share_of_atoms": 0.444, "formation_energy_eV_per_atom": -2.922, "structure_is_by_analogy": true}], "energy_above_that_mixture_meV_per_atom": 39}, "structure": {"cell": {"a": 5.626, "b": 6.472, "c": 9.233, "beta": 121.74}, "sites": [["Ac", "4e", 0.2818, 0.0921, 0.7492], ["Tc", "2a", 0, 0, 0], ["O", "4e", 0.1169, 0.0459, 0.2346], ["O", "4e", 0.1885, 0.7455, 0.0601], ["O", "4e", 0.3378, 0.1422, 0.0455]], "relaxed_in": "r²SCAN", "before_relaxation": {"source": "a calculated one from the Alexandria database", "space_group": "P2_1/c", "cell": {"a": 5.71, "b": 6.534, "c": 9.244, "beta": 122.44}, "sites": [["Ac", "4e", 0.2828, 0.093, 0.748], ["Tc", "2a", 0, 0, 0], ["O", "4e", 0.1067, 0.0484, 0.2318], ["O", "4e", 0.1937, 0.7379, 0.0657], ["O", "4e", 0.3387, 0.1433, 0.0475]]}}, "notes_on_the_results": {"notes": ["Through its 8 O, Ac shares a face with 1 Tc, edges with 4 Ac and 2 Tc, and corners with 6 Ac and 1 Tc. Through its 6 O, Tc shares faces with 2 Ac, edges with 4 Ac, and corners with 2 Ac.", "The relaxed crystal is itself among the listed phases, one from Alexandria.", "The magnetic order is undecided, since the lowest states are too close to rank with confidence.", "The gap depends on the order: in r²SCAN and on the same k-points, another state, with opposed spins and no net moment, has a gap of 0.27 eV.", "The band gap is indirect, from a point near k = (0.4, 0, −0.07) to Γ. Both edges of the gap belong to the majority spin. The least direct gap within one spin lies at the zone-boundary point k = (0.5, 0, 0). Here k is in the reciprocal axes of the conventional cell.", "Spin–orbit coupling changes the gap by at most a third, and on average narrows the direct gaps by under a third of the least one, so the bands are taken not to be inverted by it.", "Without a U, the gap in r²SCAN of a compound with moments on an open d shell can be several times too narrow."]}, "run_times": {"relaxation_and_ground_state": ["The learned potential PET-MAD, first guess at the structure, which DFT may not use (18 atoms): 17 s on 4 vCPUs (AMD EPYC).", "r²SCAN single point, 2 runs (18 atoms): 31 s (96 k-points, light settings) and 75 s (36 k-points, spin-polarised) on 4 vCPUs (Intel Xeon).", "r²SCAN single point, 12 runs (spin-polarised): from 23 s (18 atoms, 96 k-points, light settings) to 11 min (36 atoms, 160 k-points) on 16 vCPUs (Intel Xeon), summing to 27 min.", "r²SCAN relaxation (18 atoms, 140 k-points, spin-polarised, 12 steps): 6.0 min on 16 vCPUs (Intel Xeon).", "r²SCAN single point with band energies, 3 runs (18 atoms, spin-polarised): from 48 s (96 k-points, bands at 21 k-points) to 3.9 min (320 k-points, bands at 251 k-points) on 16 vCPUs (Intel Xeon), summing to 6.7 min.", "r²SCAN+SOC single point with band energies, 2 runs (18 atoms, 96 k-points): 5.5 min (bands at 21 k-points) and 22 min (with a search for the band edges over many further k-points) on 16 vCPUs (Intel Xeon).", "Together these used 18 vCPU-hours."]}}